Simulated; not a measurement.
{"formula": "SrNi(SeO4)2", "space_group": "R-3", "property": "surface energy and band edges", "of": {"face": "(0 0 0 1)", "termination": "half a plane of Sr, with O at 0.29 Å beneath it as cut"}, "method": {"name": "r²SCAN+U (U = 2.4 eV on Ni) on a slab, with HSE06 for the band edges that are marked so", "program": "dft", "known_error": "Magnets with a gap are untested, and on ten faces of other crystals ionisation energies were on average 0.8 eV too low in r²SCAN and 0.4 eV off in HSE06, and up to 1.7 and 1.1 too low. No slab in those tests had a U."}, "notes": ["The slab was started in the crystal's magnetic order, and no other was tried at the face.", "The band edges are the crystal's own, and leave out the face's states in the gap.", "The moments are sizes, for each element's outermost atoms, however deep those lie. Each is within a sphere whose radius is about 0.4 of its atom's shortest bond, so a change in that bond at the face changes the value by that alone.", "The cut leaves half of one plane on each side, and a face that ends in a whole plane can have very different values.", "The cut breaks 28.6 Sr–O (2.86 to 2.92 Å) bonds per nm², for the two new faces together.", "With a U, the d or f electrons at a face may have several states, and no other was sought.", "The slab is bare and stoichiometric. A learned potential (PET-OMat) chose its cut and starting positions, from which r²SCAN+U relaxed it, with its middle held. A reconstruction may have been missed.", "The remaining notes are on the crystal's structure and ground state.", "In our tests on oxides of divalent Mn or Ni, the gap in r²SCAN with a U was mostly too narrow, by up to 1.8 eV.", "r²SCAN+U can choose the wrong magnetic order, or give one to a crystal that really has none."], "caution": "The crystal's structure or ground state is in some doubt; see the notes after the results.", "structure": {"cell": {"a": 4.925, "c": 21.7}, "sites": [["Sr", "3a", 0, 0, 0], ["Ni", "3b", 0, 0, 0.5], ["Se", "6c", 0, 0, 0.244], ["O", "6c", 0, 0, 0.32], ["O", "18f", 0.0028, 0.3239, 0.2234]], "relaxed_in": "r²SCAN+U (U = 2.4 eV on Ni)", "starting_structure": "a calculated one from the Alexandria database", "slab": {"atoms": 72, "thickness_A": 21.7, "surface_cell": {"a": 4.93, "b": 8.53, "gamma": 90.0}}}, "values": {"surface_energy_J_per_m2": 0.54, "ionisation_energy_eV": 5.98, "electron_affinity_eV": 2.12, "ionisation_energy_hse06_eV": 6.75, "electron_affinity_hse06_eV": 1.68, "gap_at_face_eV": 3.61, "filled_surface_states_above_valence_top_eV": 0.24, "tensile_surface_stress_averaged_over_directions_N_per_m": -0.5, "outer_atoms_move_out_from_slab_middle_A": {"Sr": -0.51}, "moment_within_spheres_of_topmost_atoms_μB": {"Ni": 1.73}, "their_moment_within_spheres_in_the_crystal_μB": {"Ni": 1.73}}, "ground_state": {"method": "r²SCAN+U", "program": "dft", "energy_above_hull_meV_per_atom": 48, "magnetic_order": "ferromagnetic", "kind_of_order_is_decided_in_this_method": false}, "notes_on_the_results": {"notes": ["The remaining notes are on the crystal's structure and ground state.", "The magnetic order is undecided, since the lowest states are too close to rank with confidence.", "The gap depends on the order: in r²SCAN+U and on the same k-points, another state, with opposed spins and no net moment, has a gap that is 0.06 eV wider."]}, "run_times": {"this_property": ["The learned potential PET-OMat, first guess at the structure, which DFT may not use (12 atoms): 7 s on 4 vCPUs (AMD EPYC).", "The learned potential PET-OMat, screening and relaxations of candidate slabs, 3 runs (at most 96 atoms): from 2.1 min (1 face) to 9.1 min (15 faces) on 16 vCPUs (AMD EPYC), summing to 14 min.", "r²SCAN+U relaxation in a fixed cell, 7 runs (spin-polarised, cell with vacuum): from 51 s (48 atoms, 8 k-points, 5 steps) to 3.9 min (132 atoms, 4 k-points, 8 steps) on 16 vCPUs (AMD EPYC), summing to 12 min.", "r²SCAN+U single point, 12 runs (spin-polarised): from 12 s (24 atoms, 60 k-points) to 3.3 min (132 atoms, 6 k-points, cell with vacuum) on 16 vCPUs (AMD EPYC), summing to 12 min.", "r²SCAN+U single point (12 atoms, 120 k-points, spin-polarised): 22 s on 4 vCPUs (AMD EPYC).", "r²SCAN+U single point with band energies, 3 runs (spin-polarised, cell with vacuum): from 2.6 min (72 atoms, 15 k-points, bands at 29 k-points) to 11 min (132 atoms, 6 k-points, bands at 17 k-points) on 16 vCPUs (AMD EPYC), summing to 16 min.", "r²SCAN+U single point with band energies, 2 runs (12 atoms, bands at 1 k-point, spin-polarised): 9 s (32 k-points) and 10 s (49 k-points) on 4 vCPUs (AMD EPYC).", "HSE06 single point, 4 runs (spin-polarised): from 16 s (12 atoms, 32 k-points) to 5.4 min (84 atoms, 2 k-points, cell with vacuum) on 16 vCPUs (AMD EPYC), summing to 12 min.", "Together these used 18 vCPU-hours.", "These runs were for 4 cuts of its faces together."]}}